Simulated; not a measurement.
{"formula": "Ti8Mo2Ir", "space_group": "C2/m", "property": "Bader charges", "method": {"name": "r²SCAN, with Bader's analysis of the density", "program": "our DFT code", "known_error": "In our tests on over 100 crystals, our DFT code's and VASP's mean charges of an element differed by 0.01 e in the median, and by about 0.3 e at most, in perchlorates, where our DFT code's match a calculation with all the electrons."}, "notes": ["Sites are numbered by element in the order of the structure's list, and are given only where an element's atoms differ by 0.05 e or more.", "A Bader charge is not an oxidation state: in a salt it's usually smaller, and in an alloy it also counts how the atoms share the space.", "Our own script averages the atoms' charges, and gives any maximum of the density on a bond between two like atoms of a non-metal or metalloid to those atoms.", "Electrons between the atoms, as in an electride, count as an atom's unless the density has a maximum there.", "The values leave out spin–orbit coupling."], "values": {"mean_charges_e": {"Ti": 0.82, "Mo": -1.72, "Ir": -3.11}, "charges_of_unlike_sites_e": {"Ti1": 0.73, "Ti2": 0.99, "Ti3": 0.71, "Ti4": 0.84}, "mean_basin_volumes_Å3": {"Ti": 12.4, "Mo": 24.3, "Ir": 29.6}}, "structure": {"cell": {"a": 14.918, "b": 4.562, "c": 5.221, "beta": 91.77}, "sites": [["Ti", "4i", 0.0863, 0, 0.4347], ["Ti", "4i", 0.1791, 0, 0.9307], ["Ti", "4i", 0.358, 0, 0.7681], ["Ti", "4i", 0.4537, 0, 0.2635], ["Mo", "4i", 0.2703, 0, 0.3519], ["Ir", "2a", 0, 0, 0]], "relaxed_in": "r²SCAN", "starting_structure": "a calculated one from the Alexandria database"}, "ground_state": {"method": "r²SCAN", "program": "our DFT code", "energy_above_hull_meV_per_atom": 24, "magnetic_order": "none"}, "run_times": {"this_property": ["Our DFT code, r²SCAN single point with Bader charges (11 atoms, 540 k-points): 25 s on 16 vCPUs (AMD EPYC)."]}}